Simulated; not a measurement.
{"formula": "CaZnGe2", "space_group": "P2_1/m", "property": "relaxed structure and formation energy", "method": {"name": "r²SCAN", "program": "dft", "known_error": "On alloys and other crystals with few anions or none in our tests, it missed measured formation enthalpies by 0.05 eV per atom and volumes by 1.5% on average. Its competing phases and elements may have used any of our builds. Put on one zero, their energies agreed within 0.13 meV per atom in nine of ten, but about one magnetic run in fifty ended in another state."}, "notes": ["The hull is built from a list of measured and predicted phases of these elements, in the same method. Most of those were relaxed by a learned potential and then loosely by DFT, which in a few left the potential's cell as it was.", "The states at the Fermi level are averaged over about 0.1 eV.", "A label such as Ge1 counts that element's sites, in the structure's order.", "The formation energy is relative to fcc Ca, hcp Zn and diamond Ge.", "Our list of phases has no other structure of this formula, so none was compared."], "structure": {"cell": {"a": 4.599, "b": 4.051, "c": 9.169, "beta": 105.16}, "sites": [["Ca", "2e", 0.0849, 0.25, 0.2045], ["Zn", "2e", 0.3176, 0.25, 0.6581], ["Ge", "2e", 0.5439, 0.25, 0.9286], ["Ge", "2e", 0.7451, 0.25, 0.5097]], "relaxed_in": "r²SCAN", "before_relaxation": {"source": "a calculated one from the Alexandria database", "space_group": "P2_1/m", "cell": {"a": 4.419, "b": 4.316, "c": 9.171, "beta": 103.75}, "sites": [["Ca", "2e", 0.0934, 0.25, 0.2004], ["Zn", "2e", 0.32, 0.25, 0.6585], ["Ge", "2e", 0.4994, 0.25, 0.9309], ["Ge", "2e", 0.7447, 0.25, 0.5011]]}}, "values": {"formation_energy_eV_per_atom": -0.403, "energy_above_hull_meV_per_atom": 65, "cohesive_energy_eV_per_atom": 3.23, "band_gap_eV": 0.0, "states_at_fermi_level_per_eV_per_atom": 0.2, "unenhanced_sommerfeld_coefficient_mJ_per_K2_per_mol_of_atoms": 0.46, "density_g_per_cm3": 5.05, "volume_Å3_per_atom": 20.61, "magnetic_order": "none", "dimensions_of_bonding": 3, "is_polar": false, "nearest_neighbours_Å": {"Zn–Ge": 2.43, "Ca–Ge": 3.05}, "neighbours": {"Ca": "9 Ge at 3.05 to 3.55 Å and 4 Zn (2 at 3.22 and 2 at 3.38 Å) [1 more Ge at 3.69 Å]", "Zn": "5 Ge at 2.43 to 2.67 Å and 4 Ca (2 at 3.22 and 2 at 3.38 Å)", "Ge1": "1 Zn at 2.43 Å, 2 Ge at 2.50 Å and 5 Ca (1 at 3.05, 2 at 3.10 and 2 at 3.48 Å) [1 more Ca at 3.69 Å]", "Ge2": "4 Zn (2 at 2.51, 1 at 2.63 and 1 at 2.67 Å), 4 Ge (2 at 3.00 and 2 at 3.14 Å) and 4 Ca (2 at 3.24, 1 at 3.54 and 1 at 3.55 Å)"}, "lowest_mixture_of_other_formulas": [{"formula": "CaZnGe", "space_group": "P6_3/mmc", "share_of_atoms": 0.75, "formation_energy_eV_per_atom": -0.624, "structure_is_from": "the Materials Project"}, {"formula": "Ge", "share_of_atoms": 0.25}], "energy_above_that_mixture_meV_per_atom": 65}, "notes_on_the_results": {"notes": ["DFT reaches this structure both by itself and after a learned potential has taken the relaxation's first steps. No distortion of lower symmetry was looked for, except any that an order of spins or orbitals brings, so the crystal may be unstable against one.", "No moments survive from a start with parallel spins.", "Its electrons could fill whole bands, but these overlap the next by at least 1.44 eV."]}, "run_times": {"relaxation_and_ground_state": ["The learned potential PET-MAD, first guess at the structure, which DFT may not use (8 atoms): 11 s on 4 vCPUs (Intel Xeon).", "r²SCAN single point, 4 runs (8 atoms): from 11 s (210 k-points, light settings) to 23 s (210 k-points, spin-polarised, light settings) on 4 vCPUs (AMD EPYC), summing to 60 s.", "r²SCAN single point (8 atoms, 528 k-points): 9 s on 16 vCPUs (AMD EPYC).", "r²SCAN relaxation, 2 runs (8 atoms): 15 s (224 k-points, 7 steps) and 22 s (252 k-points, 12 steps) on 16 vCPUs (AMD EPYC).", "r²SCAN relaxation (8 atoms, 96 k-points, 5 steps): 16 s on 4 vCPUs (AMD EPYC).", "r²SCAN single point with band energies (8 atoms, 270 k-points, bands at 378 k-points): 9 s on 16 vCPUs (AMD EPYC).", "Together these used 20 vCPU-minutes."]}}